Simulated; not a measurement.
{"formula": "Np3O7F", "space_group": "Cmmm", "property": "magnetic ordering temperature, exchange couplings and magnons", "method": {"name": "r²SCAN+U (U = 1 eV on Np) fit to collinear orders' energies, with a classical Monte Carlo", "program": "The DFT code and UppASD 6.0.2", "known_error": "Our tests had too few crystals with such spins to give its error."}, "notes": ["These values belong to the calculated collinear order, which may well not be the real one, and another order would have others.", "The couplings are from the energies of collinear orders, with the relaxed crystal held. 24 runs were made, in cells of up to 22 atoms. The k-meshes have 30 to 60 points. The order's distortion, which is averaged out of the structure, is left out of these runs too. It lowers the calculated order, so the model can understate that order's stability and its ordering temperature.", "The Curie–Weiss temperature is much rougher than an ordering temperature, and can have the wrong sign where couplings compete.", "With the same couplings, quantum spins S would have mean-field and Curie–Weiss temperatures (S + 1)/S times as large as these classical ones.", "With a U the couplings and magnons may still be too strong. Classical spins order too low, which can hide that in the temperature.", "An element's sites are numbered as they come in the structure.", "The remaining notes are on the crystal's structure and ground state.", "The ground state's moments on neptunium are the spins alone, without the orbital moments that spin–orbit coupling brings. The real moments on neptunium, and their order, may be quite different, or they may vanish.", "With spin–orbit coupling a gap in r²SCAN+U is usually too narrow, so it needn't be nearer the real one than the gap without.", "r²SCAN+U can choose the wrong magnetic order, or give one to a crystal that really has none."], "caution": "The crystal's structure or ground state is in some doubt; see the notes after the results.", "structure": {"cell": {"a": 6.906, "b": 11.877, "c": 4.107}, "sites": [["Np", "2a", 0, 0, 0], ["Np", "4i", 0, 0.3048, 0], ["O", "2d", 0, 0, 0.5], ["O", "4j", 0, 0.3058, 0.5], ["O", "8p", 0.1902, 0.1465, 0], ["F", "2b", 0.5, 0, 0]], "relaxed_in": "r²SCAN+U (U = 1 eV on Np)", "starting_structure": "a calculated one from the Alexandria database"}, "values": {"neel_temperature_K": null}, "ground_state": {"method": "r²SCAN+U", "program": "dft", "energy_above_hull_meV_per_atom": 58, "magnetic_order": "antiferromagnetic"}, "notes_on_the_results": {"notes": ["Because of the f moments of Np, none of the figures below is given as a value.", "They are fitted to E = −Σ J e·e over pairs of unit vectors, so a positive J favours parallel spins. There are 15 couplings, out to 7.2 Å, which take in those of longer bonds. Of the couplings, 4 are too small to tell from none, and taken as none. The fit misses the energies by 0.77 meV per spin, where those energies span 42 meV per spin. So large a misfit could hide weak couplings that matter, so the results are rough. The spins are Np1 2.0 and Np2 2.0 μB, by the orders' net moments. Spin–orbit coupling is left out, and the functional describes the f moments of Np badly, so what follows may be far from the truth.", "The chief couplings in meV, each with the first atom's number of such neighbours and how their spins lie: Np1–Np2 +7.0 (2 at 3.62 Å, parallel), +2.4 (4 at 4.16 Å, parallel), +0.29 (8 at 5.85 Å, opposed); Np2–Np2 +2.2 (2 at 3.69 Å, parallel), −15.0 (2 at 4.11 Å, opposed), −2.1 (1 at 4.64 Å, parallel), +0.5 (4 at 5.52 Å, opposed), +1.2 (2 at 6.19 Å, opposed), −7.1 (2 at 6.91 Å, parallel); Np1–Np1 −13.4 (2 at 4.11 Å, opposed), +3.0 (2 at 6.91 Å, parallel).", "All of one atom's couplings add up to: Np1 +53.9, Np2 +24.2 meV. In such a sum each counts as positive where it favours this order. In the model, parallel spins lie 24 meV per spin above this order, with the structure held.", "Cooled in UppASD, the model ends in a spiral or canted state, 7.4 meV per spin below this order. That gain is 30.4% of the cooled state's energy. In that state the Np1–Np2 pairs at 4.16 Å that are parallel in this order have a mean cosine of +0.10, and the Np2–Np2 pairs at 6.91 Å that are parallel in this order have a mean cosine of −0.95.", "In a classical Monte Carlo (UppASD) the cooled state orders at 126 K, against 201 K in mean field. That state isn't the collinear order that was calculated. The Curie–Weiss temperature is −57 K for these classical spins.", "The remaining notes are on the crystal's structure and ground state.", "An order of the f orbitals shifts atoms by up to 0.01 Å, which is averaged out in the structure that is given."]}, "run_times": {"this_property": ["r²SCAN+U single point, 22 runs (spin-polarised): from 55 s (11 atoms, 60 k-points) to 23 min (22 atoms, 30 k-points) on 4 vCPUs, summing to 90 min.", "r²SCAN+U single point, 2 runs (22 atoms, 30 k-points, spin-polarised): 4.7 to 7.7 min each on 16 vCPUs (Intel Xeon).", "UppASD, classical Heisenberg Monte Carlo temperature scan with the model's ground state (6 spins and 58 couplings per cell, supercells of some thousands of spins): 24 s on 16 vCPUs (Intel Xeon).", "Together these used 9.4 vCPU-hours."]}}